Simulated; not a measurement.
{"material": "amorphous Nb₀.₈Si₀.₂O₂.₄ on 4H-SiC", "family": "amorphous insulators on GaN and silicon carbide", "design": {"channel": "4H-SiC", "host": "Nb", "guest": "Si", "share": 0.2, "nitrogen": 0}, "what": "one cell of amorphous Nb₀.₈Si₀.₂O₂.₄", "formula": "Nb24O72Si6", "method": "Quenched from the melt with the learned potential PET-MAD, which also gave the vibrations, and relaxed with its cell in r²SCAN (our DFT code). The gap with vibrations is from one snapshot, so its difference from the gap at rest is noisy. A gap is at Γ. It passes over one filled level for every 20 anions, and up to as many empty ones that are spread over fewer than ten atoms. Our DFT code is version 0.2.0, and VASP is version 6.6.1, in our patched build r10. PET-MAD gives forces in two ways, as the gradient of its energy and by a quicker direct prediction, which needn't agree with it. This cell was quenched with the gradient, and the glasses in the method's own check against measurements with the direct forces. The optical permittivity is from r²SCAN in VASP.", "check_against_measurements": {"summary": "Barriers for holes were compared with 18 photoemission values from three groups, mostly of simple oxides on GaN. A change of insulator within one group's values was 0.63 eV off, against 1.03 eV for predicting no change, but among the metal oxides alone it was hardly better than predicting no change. Barriers for electrons failed the same check (1.6 eV off, no better than no change), and oxynitrides, the interface's own dipole and the other properties are unchecked.", "properties": {"barrier for holes": {"bar": "missed, with an error in a change of 0.63 eV, where 0.5 was allowed and predicting no change gives 1.03", "least_change_taken_as_resolved": "0.65 eV"}}, "failed": {"barrier for electrons": "an error in a change of 1.63 eV, against a bar of 0.50 and 1.60 for predicting no change"}}, "known_limit": "Against 12 measured cases on GaN and SiC, ten of this method's conduction edges were within about 0.8 eV, as often high as low. MgO's was about 3 eV too low, and that of an oxide of Al and Ti 1.5 eV too high. So a change in the barrier for electrons between insulators was no better than predicting none.", "caveats": ["By our own rule, a cell is partly crystallised if its cations' strongest Bragg peak is over half a perfect crystal's. Glassy ones have 0.15 to 0.4 of it, and some lie between.", "The hybrid's gaps of these glasses can miss those of real films by about 2 eV either way. Silica's is 9.9 eV against a measured 8.9 (Afanas'ev and Stesmans, 2000), and MgO's barriers on GaN are 2.3 eV for holes and 0.1 for electrons, against a measured 1.2 and 2.8 (Supardan and colleagues, 2019)."], "quench_ps": 14.1, "partly_crystallised": false, "density_g_cm3": 3.378, "optical_permittivity_zz": 3.47, "gap_ev": {"r2scan": 3.616, "hse06": 4.657, "dielectric_dependent_pbe0": 5.778, "dielectric_dependent_pbe0_with_vibrations": 5.463}, "cations": {"Nb": {"anions_around": 5.167, "median_bond_angstrom": 1.928}, "Si": {"anions_around": 4.0, "median_bond_angstrom": 1.623}}, "largest_force_left_ev_angstrom": 0.029, "structure_from_learned_potential": {"lattice_angstrom": [[12.021, 0.0, 0.0], [0.0, 12.021, 0.0], [0.0, 0.0, 12.021]], "sites_fractional": [["O", 0.1177, 0.3261, 0.0837], ["O", 0.3047, 0.2074, 0.5867], ["O", 0.3306, 0.2498, 0.1296], ["O", 0.7702, 0.1491, 0.6593], ["Si", 0.54, 0.7613, 0.1279], ["O", 0.1095, 0.5201, 0.9328], ["O", 0.5409, 0.8304, 0.5501], ["O", 0.3626, 0.0433, 0.1846], ["O", 0.2285, 0.6538, 0.5118], ["Si", 0.3376, 0.425, 0.7997], ["Nb", 0.5226, 0.0545, 0.8784], ["Nb", 0.9118, 0.1555, 0.5667], ["O", 0.7952, 0.2461, 0.1484], ["O", 0.212, 0.8909, 0.1667], ["Nb", 0.1954, 0.2724, 0.4872], ["O", 0.1812, 0.2634, 0.3355], ["O", 0.4712, 0.122, 0.0121], ["Nb", 0.5323, 0.5346, 0.315], ["O", 0.004, 0.9843, 0.9071], ["O", 0.3974, 0.5105, 0.8847], ["O", 0.6282, 0.6311, 0.4227], ["O", 0.53, 0.6582, 0.2131], ["O", 0.3729, 0.9412, 0.5824], ["O", 0.5364, 0.2309, 0.5514], ["Nb", 0.8854, 0.8666, 0.6493], ["O", 0.5983, 0.9707, 0.7113], ["Nb", 0.0968, 0.3489, 0.9269], ["Nb", 0.249, 0.6104, 0.346], ["O", 0.8512, 0.863, 0.8042], ["O", 0.377, 0.2928, 0.3839], ["O", 0.4578, 0.7343, 0.7446], ["O", 0.1839, 0.4188, 0.5223], ["O", 0.2901, 0.4976, 0.6968], ["O", 0.6793, 0.0607, 0.9026], ["Si", 0.4245, 0.151, 0.1367], ["Nb", 0.4517, 0.9325, 0.4423], ["O", 0.9786, 0.8473, 0.2131], ["Nb", 0.8146, 0.1513, 0.2664], ["Nb", 0.5441, 0.2381, 0.3831], ["Si", 0.9318, 0.8698, 0.9133], ["O", 0.4681, 0.9107, 0.8703], ["O", 0.3409, 0.8924, 0.3394], ["Nb", 0.8065, 0.5327, 0.1505], ["O", 0.8683, 0.1147, 0.4335], ["O", 0.4092, 0.0705, 0.7505], ["Si", 0.9877, 0.1157, 0.9287], ["Nb", 0.1126, 0.7707, 0.2027], ["Nb", 0.4439, 0.6609, 0.8789], ["Nb", 0.6665, 0.7776, 0.44], ["O", 0.014, 0.5401, 0.5804], ["O", 0.8009, 0.0043, 0.2157], ["O", 0.4336, 0.4409, 0.2235], ["O", 0.9433, 0.3513, 0.9719], ["O", 0.5693, 0.1876, 0.7833], ["O", 0.0376, 0.3939, 0.7628], ["O", 0.7626, 0.5269, 0.9961], ["O", 0.595, 0.5669, 0.8285], ["O", 0.5147, 0.1969, 0.2263], ["O", 0.5712, 0.8692, 0.353], ["O", 0.427, 0.3423, 0.7428], ["O", 0.5724, 0.3911, 0.3853], ["O", 0.9932, 0.778, 0.6232], ["Nb", 0.9657, 0.2904, 0.1281], ["Nb", 0.1713, 0.5677, 0.6204], ["O", 0.8592, 0.8619, 0.0249], ["Si", 0.3392, 0.9132, 0.2042], ["O", 0.2179, 0.4747, 0.2749], ["O", 0.847, 0.6754, 0.1674], ["O", 0.1424, 0.6506, 0.749], ["O", 0.7187, 0.3365, 0.8349], ["O", 0.4849, 0.0764, 0.4185], ["O", 0.1103, 0.6876, 0.0759], ["O", 0.779, 0.8035, 0.3335], ["O", 0.8242, 0.5317, 0.7439], ["O", 0.0887, 0.1941, 0.8838], ["O", 0.9243, 0.4386, 0.1874], ["O", 0.9457, 0.0143, 0.6263], ["O", 0.6865, 0.5022, 0.2338], ["O", 0.2469, 0.3546, 0.8661], ["O", 0.2948, 0.7049, 0.9172], ["Nb", 0.7327, 0.1768, 0.8043], ["Nb", 0.4744, 0.8931, 0.6964], ["O", 0.6917, 0.196, 0.357], ["O", 0.6619, 0.8186, 0.1341], ["O", 0.1, 0.6786, 0.3299], ["O", 0.0204, 0.7691, 0.8979], ["Nb", 0.8149, 0.8465, 0.1801], ["O", 0.8812, 0.3227, 0.5902], ["Nb", 0.7197, 0.4906, 0.8532], ["Nb", 0.9344, 0.4431, 0.668], ["O", 0.4385, 0.8486, 0.1408], ["Nb", 0.1388, 0.6663, 0.9133], ["O", 0.5249, 0.7077, 0.0019], ["O", 0.9717, 0.1422, 0.0587], ["O", 0.065, 0.2045, 0.5435], ["O", 0.4034, 0.5767, 0.3938], ["Nb", 0.3104, 0.3453, 0.2534], ["O", 0.962, 0.2122, 0.268], ["O", 0.7646, 0.8166, 0.5616], ["O", 0.8783, 0.1556, 0.8579], ["Nb", 0.4403, 0.2066, 0.6679], ["O", 0.2839, 0.6991, 0.2334]]}, "structure_after_r2scan": {"lattice_angstrom": [[12.114, -0.049, 0.284], [-0.049, 11.973, 0.003], [0.284, 0.003, 12.038]], "sites_fractional": [["O", 0.1153, 0.3264, 0.0687], ["O", 0.3069, 0.2013, 0.5998], ["O", 0.3249, 0.2481, 0.1358], ["O", 0.7758, 0.1554, 0.6606], ["Si", 0.5388, 0.7614, 0.1299], ["O", 0.0983, 0.5243, 0.9298], ["O", 0.5416, 0.8319, 0.5545], ["O", 0.363, 0.044, 0.2029], ["O", 0.2309, 0.6572, 0.506], ["Si", 0.341, 0.4315, 0.7889], ["Nb", 0.5233, 0.052, 0.887], ["Nb", 0.9165, 0.1557, 0.5601], ["O", 0.7941, 0.2435, 0.1486], ["O", 0.2145, 0.8948, 0.1788], ["Nb", 0.2059, 0.268, 0.4925], ["O", 0.1837, 0.2682, 0.3421], ["O", 0.4715, 0.1201, 0.023], ["Nb", 0.5355, 0.5364, 0.3206], ["O", 0.0031, 0.986, 0.8984], ["O", 0.3946, 0.5105, 0.8821], ["O", 0.6254, 0.6282, 0.4262], ["O", 0.5316, 0.6594, 0.2175], ["O", 0.3747, 0.9407, 0.5916], ["O", 0.5363, 0.2208, 0.5565], ["Nb", 0.8825, 0.8631, 0.6457], ["O", 0.6003, 0.9727, 0.7105], ["Nb", 0.0901, 0.3518, 0.9138], ["Nb", 0.2525, 0.6142, 0.338], ["O", 0.8517, 0.8616, 0.8027], ["O", 0.3713, 0.2917, 0.4019], ["O", 0.464, 0.7342, 0.7482], ["O", 0.1888, 0.4115, 0.5366], ["O", 0.3089, 0.5087, 0.6854], ["O", 0.6766, 0.057, 0.9045], ["Si", 0.4198, 0.1519, 0.1461], ["Nb", 0.4512, 0.9285, 0.4475], ["O", 0.9755, 0.8436, 0.2089], ["Nb", 0.8127, 0.1505, 0.265], ["Nb", 0.5401, 0.2379, 0.3912], ["Si", 0.932, 0.8705, 0.9071], ["O", 0.4729, 0.9062, 0.8782], ["O", 0.3415, 0.8824, 0.3495], ["Nb", 0.8042, 0.5303, 0.1429], ["O", 0.8667, 0.1191, 0.43], ["O", 0.4097, 0.0637, 0.7629], ["Si", 0.983, 0.1171, 0.9232], ["Nb", 0.1111, 0.7751, 0.2023], ["Nb", 0.4426, 0.6619, 0.8823], ["Nb", 0.666, 0.776, 0.4438], ["O", 0.0256, 0.5443, 0.5756], ["O", 0.7996, 0.0021, 0.2147], ["O", 0.4412, 0.4373, 0.2303], ["O", 0.9392, 0.3497, 0.97], ["O", 0.5688, 0.1839, 0.7898], ["O", 0.0277, 0.3989, 0.7587], ["O", 0.7661, 0.5268, 0.9891], ["O", 0.5953, 0.5685, 0.8327], ["O", 0.5009, 0.2088, 0.2348], ["O", 0.5724, 0.8667, 0.3574], ["O", 0.4305, 0.3407, 0.7435], ["O", 0.568, 0.3914, 0.3947], ["O", 0.992, 0.7774, 0.6187], ["Nb", 0.9682, 0.2916, 0.1235], ["Nb", 0.1813, 0.5687, 0.6177], ["O", 0.86, 0.8638, 0.0223], ["Si", 0.3406, 0.9118, 0.2161], ["O", 0.226, 0.4728, 0.2762], ["O", 0.8417, 0.674, 0.1607], ["O", 0.1499, 0.6524, 0.7456], ["O", 0.7181, 0.3377, 0.8333], ["O", 0.4802, 0.0733, 0.418], ["O", 0.114, 0.6951, 0.073], ["O", 0.7763, 0.8006, 0.3315], ["O", 0.8219, 0.5336, 0.7325], ["O", 0.0826, 0.1965, 0.8713], ["O", 0.9207, 0.439, 0.1808], ["O", 0.9396, 0.0107, 0.6166], ["O", 0.6822, 0.4984, 0.2285], ["O", 0.2377, 0.3647, 0.8445], ["O", 0.2932, 0.706, 0.9149], ["Nb", 0.7313, 0.1779, 0.8052], ["Nb", 0.4762, 0.8957, 0.7028], ["O", 0.6853, 0.1934, 0.3556], ["O", 0.661, 0.8184, 0.1327], ["O", 0.104, 0.6825, 0.3289], ["O", 0.0192, 0.7688, 0.8938], ["Nb", 0.8114, 0.8451, 0.1763], ["O", 0.8921, 0.324, 0.5793], ["Nb", 0.7194, 0.4932, 0.8488], ["Nb", 0.9366, 0.4475, 0.657], ["O", 0.442, 0.8531, 0.1473], ["Nb", 0.1372, 0.6687, 0.9101], ["O", 0.5188, 0.706, 0.007], ["O", 0.9714, 0.1418, 0.0545], ["O", 0.0726, 0.1947, 0.5419], ["O", 0.4013, 0.5815, 0.391], ["Nb", 0.319, 0.3432, 0.2621], ["O", 0.9587, 0.2151, 0.2633], ["O", 0.7642, 0.8091, 0.5611], ["O", 0.8722, 0.1549, 0.8607], ["Nb", 0.4375, 0.2001, 0.6758], ["O", 0.2894, 0.6969, 0.221]]}, "run_times": ["r²SCAN and HSE06 on the channel's crystal in our DFT code (8 atoms): 8 s on 16 vCPUs (Intel Xeon).", "melt and quench of the insulator on the channel with PET-MAD, 10 runs (282 atoms): 1,408 to 6,523 s each on 16 vCPUs (AMD EPYC).", "r²SCAN relaxation of the stack in our DFT code, 10 runs (378 atoms): 264 to 439 s each on 16 vCPUs (AMD EPYC, Intel Xeon).", "melt, quench and vibrations of the glass with PET-MAD, on its energy's gradient, 6 runs (102 atoms): 3,851 to 4,042 s each on 4 vCPUs (AMD EPYC).", "r²SCAN relaxation of the glass in our DFT code, 6 runs (102 atoms): 176 to 1,251 s each on 16 vCPUs (AMD EPYC, Intel Xeon).", "levels of the glass in our DFT code, once with HSE06 and twice with dielectric-dependent PBE0, 6 runs (102 atoms): 224 to 452 s each on 16 vCPUs (AMD EPYC, Intel Xeon)."]}